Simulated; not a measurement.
{"formula": "CsNaTiO3", "space_group": "Cmcm", "property": "point defect", "of": {"defect": "interstitial O"}, "method": {"name": "HSE06 supercell at one k-point, with the atoms held where r²SCAN left them after a search in PBEsol, and corrected for its size", "program": "VASP 6.6.1, with our DFT code for the band gap and the permittivities, and pydefect 0.10.1 for the correction"}, "notes": ["Charges from +2 to −2 were calculated, in a supercell of 72 atoms whose images lie 11.2 Å apart. There, at one mean-value k-point, away from Γ, VASP relaxed 16 defect structures with PBEsol, and then, with r²SCAN, the best at each charge that the defect held. A relaxation stops, often at its first step in the second functional, once it is predicted to gain under 4 meV more in the first or 8 meV in the second, and that gain is counted. One that runs out of steps may have up to 50 meV left. The size correction (after Kumagai and Oba) uses a static permittivity of 7.4 to 16.1 by axis.", "Each charge's spin was chosen at a k-point that splits degenerate levels, and in PBEsol unless another came close there, so a higher one may be the true one. Only its likeliest places were calculated, so a lower one may have been missed. Only the nearest neighbours are listed, so longer bonds may be left out.", "The remaining notes are on the crystal's structure and ground state.", "In a wide-gap oxide of Ti, V, Nb, Ta, Mo or W, the gap in r²SCAN is typically 0 to 15% below the measured edge of absorption, by our tests."], "caution": "Some of these results are doubtful; see the notes after them.", "values": {"host_band_gap_eV": 5.16, "stable_charges": [1, 0, -1, -2], "transition_levels": [{"charges": "+1/0", "above_valence_band_eV": 1.03, "below_conduction_band_eV": 4.13}, {"charges": "0/-1", "above_valence_band_eV": 3.13, "below_conduction_band_eV": 2.03}, {"charges": "-1/-2", "above_valence_band_eV": 3.32, "below_conduction_band_eV": 1.84}]}, "structure": {"cell": {"a": 6.007, "b": 11.207, "c": 5.627}, "sites": [["Cs", "4c", 0, 0.2317, 0.25], ["Na", "4c", 0, 0.9265, 0.25], ["Ti", "4c", 0, 0.5484, 0.25], ["O", "4c", 0, 0.7045, 0.25], ["O", "8e", 0.2885, 0, 0]], "relaxed_in": "r²SCAN", "starting_structure": "a calculated one from the Materials Project"}, "ground_state": {"method": "r²SCAN", "program": "our DFT code", "energy_above_hull_meV_per_atom": 0, "magnetic_order": "none"}, "notes_on_the_results": {"notes": ["VASP then ran HSE06 on five of the defect's structures and on the perfect cell, with the atoms held. Those are the states that were stable in r²SCAN or might become so, and the hybrid hasn't tested any other charge. The valence-band top is the perfect cell's highest level, moved by r²SCAN's step from its k-point to the true top, and the gap of 5.2 eV is HSE06's by our DFT code.", "As the Fermi level rises through the gap, the defect's charge goes from +1 to 0, then −1, then −2. (+1/0) lies 1.03 eV above the valence-band top and 4.13 eV below the conduction-band bottom. (0/−1) lies 3.13 eV above the valence-band top and 2.03 eV below the conduction-band bottom. (−1/−2) lies 3.32 eV above the valence-band top and 1.84 eV below the conduction-band bottom.", "Counting from the valence-band top, the study from r²SCAN's energies, in the same gap, has (+1/0) at 1.01 eV; (0/−1) at 2.89 eV; (−1/−2) at 3.38 eV.", "At a charge of −2, it has 1 Ti at 1.78 Å, 1 Na at 2.20 Å and 1 Cs at 2.63 Å, and one O atom has moved 1.1 Å away from it. At a charge of −1, with one unpaired electron and 85% of the atoms' spin on two O, it has 2 Ti at 1.91 to 2.66 Å, 1 O at 2.06 Å, 2 Na at 2.21 to 2.75 Å and 2 Cs at 2.77 to 2.83 Å, and one O atom has moved 1.0 Å away from it. At a charge of 0, it has 1 O at 1.48 Å, and one O atom has moved 0.7 Å away from it. At a charge of +1, with one unpaired electron and 77% of the atoms' spin on two O, it has 1 O at 1.36 Å.", "At a charge of +2, HSE06 leaves a force of 1.9 eV/Å, net of any in the perfect cell, on an atom of a localised state that misses being stable by 0.48 eV, so that state might gain up to some tenths of an eV by relaxing.", "The charge −1 is stable by only 0.09 eV, which is within this method's error, so it may not be stable at all. In such a compound of Ti, HSE06's gap may be too wide as well as too narrow, and the levels' depths err with it."], "on_the_method": {"known_error": "This sort of defect wasn't checked systematically, but donors' levels deeper than 0.1 eV were 0.3 eV from measured ones on average, and anion vacancies' 0.5 eV."}}, "run_times": {"this_property": ["Our DFT code, r²SCAN single point (12 atoms, 48 k-points): 11 s on 4 vCPUs (Intel Xeon).", "Our DFT code, HSE06 single point with band energies, 2 runs (12 atoms, 36 k-points, bands at 1 k-point): 20 s each on 16 vCPUs (AMD EPYC).", "Our DFT code, r²SCAN single point with band energies (12 atoms, 90 k-points, bands at 4 k-points): 15 s on 4 vCPUs (Intel Xeon).", "Our DFT code, r²SCAN DFPT Γ-point phonons, permittivity and Born charges with their ground state (12 atoms, 48 k-points, further k-points of its own for the field's response): 19 s on 16 vCPUs (AMD EPYC).", "pydefect, finite-size charge corrections, 19 runs: 2 to 3 s each on 4 vCPUs, summing to 42 s.", "Its runs, timed or not, include those on the perfect crystal, and the semilocal search for the defect's structures."]}}